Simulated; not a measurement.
{"formula": "Rb2Pm2US6", "space_group": "C2/m", "property": "relaxed structure and formation energy", "method": {"name": "r²SCAN+rVV10", "program": "Our DFT code, and our DFT code for spin–orbit coupling", "known_error": "On compounds of Pa to Cm in our tests, with or without rVV10, it missed over 50 measured formation enthalpies by 0.07 to 0.08 eV per atom and 147 volumes by 2.2% on average. Its competing phases and elements may have used any of our builds. Put on one zero, their energies agreed within 0.13 meV per atom in nine of ten, but about one magnetic run in fifty ended in another state."}, "notes": ["A learned potential took the relaxation's first steps, and DFT finished it. No distortion of lower symmetry was looked for, except any that an order of spins or orbitals brings, so the crystal may be unstable against one.", "The values with spin–orbit coupling rest on a further run, with no atom moved and the spins started along c. All the others leave it out. With Pa to Cm we haven't tested the coupling's effect on the formation energy against measurement, and it can differ much between functionals and between programs.", "The hull is built from a list of measured and predicted phases of these elements, in the same method. Most of those were relaxed by a learned potential and then loosely by DFT, which in a few left the potential's cell as it was.", "The density takes Pm's mass number as 145.", "A label such as S1 counts that element's sites, in the structure's order.", "The formation energy is relative to bcc Rb, double hcp Pm, α-U and orthorhombic S₈.", "Our list of phases has no other structure of this formula, so none was compared.", "Pm is calculated as trivalent, with its 4f electrons held in the core, so their moment and levels are left out. Its PAW file is pslibrary's, regenerated with an added f projector that was set by agreement with VASP.", "A partly filled 5f shell has several states in r²SCAN, and a calculation can end in one that is up to 0.1 eV per atom above the lowest, with another gap and another ranking of the magnetic orders.", "The moments on uranium are the spins alone, without the orbital moment, which opposes the spin and is usually as large or larger. The real moments on uranium, and their order, may be quite different, or they may vanish.", "Its gap is called direct or indirect in the zone of the magnetic cell, which is twice as large as the crystal's primitive cell and folds its bands. r²SCAN puts the filled 5f levels of uranium too high and the empty ones too low, so the real gap may be much wider than r²SCAN's.", "With spin–orbit coupling a gap in r²SCAN+rVV10 is usually too narrow, so it needn't be nearer the real one than the gap without.", "r²SCAN+rVV10 can choose the wrong magnetic order, or give one to a crystal that really has none."], "caution": "Some of these results are doubtful; see the notes after them.", "structure": {"cell": {"a": 7.139, "b": 12.251, "c": 8.083, "beta": 107.28}, "sites": [["Rb", "4g", 0, 0.1701, 0], ["Pm", "4h", 0, 0.3347, 0.5], ["U", "2c", 0, 0, 0.5], ["S", "4i", 0.2563, 0, 0.3078], ["S", "8j", 0.2257, 0.162, 0.6912]], "relaxed_in": "r²SCAN+rVV10", "before_relaxation": {"source": "a calculated one from the Alexandria database", "space_group": "C2/m", "cell": {"a": 7.145, "b": 12.327, "c": 8.217, "beta": 107.08}, "sites": [["Rb", "4g", 0, 0.1694, 0], ["Pm", "4h", 0, 0.3337, 0.5], ["U", "2c", 0, 0, 0.5], ["S", "4i", 0.2543, 0, 0.3125], ["S", "8j", 0.2232, 0.1617, 0.688]]}}, "values": {"formation_energy_eV_per_atom": -2.035, "energy_above_hull_meV_per_atom": 21, "band_gap_eV": 0.94, "gap_is_direct": true, "least_direct_gap_eV": 0.94, "density_g_per_cm3": 4.38, "volume_Å3_per_atom": 30.68, "magnetic_order_without_4f_moments": "antiferromagnetic", "kind_of_order_is_decided_in_this_method": false, "net_moment_without_4f_moments_μB_per_formula_unit": 0.0, "formation_energy_with_spin_orbit_eV_per_atom": -2.036, "band_gap_with_spin_orbit_eV": 0.83, "dimensions_of_bonding": 3, "is_polar": false, "nearest_neighbours_Å": {"U–S": 2.73, "Pm–S": 2.82, "Rb–S": 3.34}, "neighbours": {"Rb": "6 S (2 at 3.34, 2 at 3.35 and 2 at 3.38 Å)", "Pm": "6 S (2 at 2.82 and 4 at 2.83 Å) [PmS₆ octahedron, angles 83 to 96°]", "U": "6 S at 2.73 Å [US₆ octahedron, angles 87 to 93°]", "S1": "1 U at 2.73 Å, 2 Pm at 2.82 Å and 2 Rb at 3.34 Å", "S2": "1 U at 2.73 Å, 2 Pm at 2.83 Å and 2 Rb at 3.35 and 3.38 Å"}, "lowest_mixture_of_other_formulas": [{"formula": "RbPmS2", "space_group": "R-3m", "share_of_atoms": 0.485, "formation_energy_eV_per_atom": -2.145, "structure_is_by_analogy": true}, {"formula": "Rb2U2S5", "space_group": "Cmce", "share_of_atoms": 0.273, "formation_energy_eV_per_atom": -1.749, "structure_is_from": "Alexandria"}, {"formula": "Pm2US5", "space_group": "Pnma", "share_of_atoms": 0.242, "formation_energy_eV_per_atom": -2.225, "structure_is_by_analogy": true}], "energy_above_that_mixture_meV_per_atom": 21}, "notes_on_the_results": {"notes": ["Through its 6 S, Pm shares edges with 3 Pm and 3 U. Through its 6 S, U shares edges with 6 Pm. That count leaves out Rb.", "Formation energies here have false steps from one lanthanide to the next. The energy above the hull mostly cancels these steps. These calculations overstate the lanthanides' contraction. In our r²SCAN tests against measured cells, insulators' volumes were typically 2% too large with Pr or Nd and 1 to 2% too small with Dy to Tm, against 0.5% too large with Y, La or Lu.", "Promethium and uranium have no stable isotopes, so this crystal is radioactive.", "The magnetic order is undecided, since the lowest states are too close to rank with confidence.", "The earlier builds can't add it with PAW files that hold 4f electrons in the core. The runs started from the ground state's moments, but not from its filling of the f orbitals, and may have ended in another. The two runs' gaps are 0.88 eV with the coupling and 0.99 eV without it, and the gap that is given adds that change to the ground state's own. The run with the coupling was started afresh, and also from the state without it. The starts ended within 0.1 meV per atom of each other, and the first is given. The spins' common axis was held where it started, and another may be lower in energy."]}, "run_times": {"relaxation_and_ground_state": ["The learned potential PET-OMat, first guess at the structure, which DFT may not use (11 atoms): 9 s on 4 vCPUs (Intel Xeon).", "Our DFT code, r²SCAN+rVV10 single point, 2 runs (11 atoms): 21 s (4×4×4 k-mesh, light settings) and 25 s (30 k-points, spin-polarised) on 4 vCPUs (Intel Xeon).", "Our DFT code, r²SCAN+rVV10 single point, 9 runs (spin-polarised): from 13 s (11 atoms, 4×4×4 k-mesh, light settings) to 2.8 min (22 atoms, 72 k-points) on 16 vCPUs (Intel Xeon), summing to 6.5 min.", "Our DFT code, r²SCAN+rVV10 relaxation, 4 runs (spin-polarised): from 3.0 min (11 atoms, 63 k-points, 7 steps) to 7.9 min (22 atoms, 32 k-points, 5 steps) on 16 vCPUs (Intel Xeon), summing to 24 min.", "Our DFT code, r²SCAN+rVV10 relaxation (22 atoms, 32 k-points, spin-polarised, 5 steps): 8.2 min on 32 vCPUs (Intel Xeon).", "Our DFT code, r²SCAN+rVV10 single point, 2 runs (22 atoms, 72 k-points, spin-polarised): 2.3 to 4.4 min each on 32 vCPUs (Intel Xeon).", "Our DFT code, r²SCAN+rVV10 single point with band energies, 2 runs (22 atoms, 72 k-points, spin-polarised): 3.3 min (bands at 129 k-points) and 4.7 min (bands at 70 k-points) on 16 vCPUs (Intel Xeon).", "Our DFT code, r²SCAN+rVV10 single point with band energies (22 atoms, 18 k-points, bands at 15 k-points, spin-polarised): 4.1 min on 16 vCPUs (Intel Xeon).", "Our DFT code, r²SCAN+rVV10+SOC single point with band energies, 2 runs (22 atoms, 18 k-points, bands at 15 k-points, with a search for the band edges over many further k-points): 3.0 min and 3.8 min (after an SCF without the coupling) on 16 vCPUs (Intel Xeon).", "Together these used 21 vCPU-hours."]}}